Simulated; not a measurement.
{"formula": "Sr2Ca(BO3)2", "space_group": "R-3m", "property": "point defect", "of": {"defect": "Be on B's site"}, "method": {"name": "HSE06 supercell at one k-point, with the atoms held where r²SCAN left them after a search in PBEsol, and corrected for its size", "program": "VASP 6.6.1, with our DFT code for the band gap and the permittivities, and pydefect 0.10.1 for the correction", "known_error": "Only two deep acceptors' levels were checked, which were 0.06 and 0.13 eV deeper than measured; it binds localised holes less deeply than our study in r²SCAN, by up to 2 eV in the widest gaps."}, "notes": ["Charges from +1 to −1 were calculated, in a supercell of 66 atoms whose images lie 10.0 Å apart. There, at one mean-value k-point, away from Γ, VASP relaxed eight defect structures with PBEsol, and then, with r²SCAN, the best at each charge that the defect held. A relaxation stops, often at its first step in the second functional, once it is predicted to gain under 4 meV more in the first or 8 meV in the second, and that gain is counted. One that runs out of steps may have up to 50 meV left. The size correction (after Kumagai and Oba) uses a static permittivity of 8.8 to 12.8 by axis.", "This Be has no valence electron left to give once the defect's charge is −1, so at +1 the further holes are on the host's atoms. Only the nearest neighbours are listed, so longer bonds may be left out.", "The remaining notes are on the crystal's structure and ground state.", "The gap in r²SCAN is typically 20 to 30% too narrow, by our tests."], "caution": "Some of these results are doubtful; see the notes after them.", "values": {"host_band_gap_eV": 5.22, "stable_charges": [1, 0, -1], "further_charges_may_be_stable": true, "transition_levels": [{"charges": "+1/0", "above_valence_band_eV": 0.47, "below_conduction_band_eV": 4.75}, {"charges": "0/-1", "above_valence_band_eV": 0.69, "below_conduction_band_eV": 4.53}]}, "structure": {"cell": {"a": 5.293, "c": 17.506}, "sites": [["Sr", "6c", 0, 0, 0.2103], ["Ca", "3a", 0, 0, 0], ["B", "6c", 0, 0, 0.4224], ["O", "18h", 0.1504, 0.8496, 0.5773]], "relaxed_in": "r²SCAN", "starting_structure": "a calculated one from the Open Quantum Materials Database"}, "ground_state": {"method": "r²SCAN", "program": "our DFT code", "energy_above_hull_meV_per_atom": 30, "magnetic_order": "none"}, "notes_on_the_results": {"notes": ["The perfect crystal gains by a distortion that a defect or a carrier set off in another calculation, so it is probably unstable at 0 K, and these numbers are for the undistorted form.", "VASP then ran HSE06 on three of the defect's structures and on the perfect cell, with the atoms held. Those are the states that were stable in r²SCAN or might become so, and the hybrid hasn't tested any other charge. The valence-band top is the perfect cell's highest level, moved by r²SCAN's step from its k-point to the true top, and the gap of 5.2 eV is HSE06's by our DFT code.", "As the Fermi level rises through the gap, the defect's charge goes from +1 to 0, then −1. (+1/0) lies 0.47 eV above the valence-band top and 4.75 eV below the conduction-band bottom. (0/−1) lies 0.69 eV above the valence-band top and 4.53 eV below the conduction-band bottom.", "Counting from the valence-band top, the study from r²SCAN's energies, in the same gap, has (0/−1) at 1.30 eV. That study's energy at a charge of 0 isn't plain r²SCAN's, whose self-interaction tends to spread a carrier. The trapped hole's energy is taken from its orbital, as calculated in the same structure without that carrier.", "At a charge of −1, it has 3 O at 1.52 Å, where B had 3 O at 1.38 Å. At a charge of 0, with one unpaired electron and 93% of the atoms' spin on two O, it has 3 O at 1.46 to 1.52 Å, where B had 3 O at 1.38 Å. At a charge of +1, it has 3 O at 1.41 to 1.54 Å, where B had 3 O at 1.38 Å, and lies 0.3 Å off the site, and two O have formed a bond of 1.53 Å.", "With self-interaction taken out, the study in r²SCAN traps a hole 1.30 eV from the valence-band top, at a charge of 0. Methods can differ by half an eV or more on such a carrier, even on one structure.", "No starting structure put a second hole into the first one's distortion, so a state with two may lie lower than any here, which would deepen its level or add one.", "The charge 0 is stable by only 0.11 eV, which is within this method's error, so it may not be stable at all. In the study in r²SCAN, the last hole at a charge of +1 is bound hardly more deeply, if at all, than one that traps itself in the perfect crystal, which gains 0.46 eV with its self-interaction avoided. So it may belong or pass to the host, and that charge may not be stable. HSE06 often makes so wide a gap too narrow, by a few tenths of an eV or, in the widest, by over 2 eV, so levels may lie further from one edge or both than is given, and one just inside the true gap may be missed.", "The remaining notes are on the crystal's structure and ground state.", "Another structure of this formula, one from OQMD in space group C2/m, lies 27 meV per atom below the crystal."]}, "run_times": {"this_property": ["Our DFT code, r²SCAN single point (11 atoms, 108 k-points): 6 s on 4 vCPUs (AMD EPYC).", "Our DFT code, HSE06 single point with band energies (11 atoms, 50 k-points, bands at 1 k-point): 22 s on 16 vCPUs (AMD EPYC).", "Our DFT code, r²SCAN single point with band energies (11 atoms, 196 k-points, bands at 4 k-points): 11 s on 4 vCPUs (AMD EPYC).", "Our DFT code, r²SCAN DFPT Γ-point phonons, permittivity and Born charges with their ground state (11 atoms, 108 k-points, further k-points of its own for the field's response): 19 s on 16 vCPUs (AMD EPYC).", "pydefect, finite-size charge corrections, 13 runs: 2 to 4 s each on 4 vCPUs, summing to 35 s.", "Its runs, timed or not, include those on the perfect crystal, and the semilocal search for the defect's structures."]}}